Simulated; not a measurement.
{"formula": "K3Gd(BO3)2", "space_group": "Pnnm", "property": "electric field gradients and quadrupole couplings", "method": {"name": "r²SCAN", "program": "dft", "known_error": "In our tests on 74 crystals, none a known magnet or with a U, 83 quadrupole couplings lay typically 10% from the measured ones, but small ones can be far off, and in four salts with nearly degenerate d orbitals Fe's Mössbauer splittings were mostly 1.6 to 3 times too large."}, "notes": ["The gradients are for atoms at rest. Vzz is the tensor's principal value of largest size. A coupling is the size of eQVzz/h, for the isotope's tabulated quadrupole moment Q (Stone, IAEA, INDC(NDS)-0833, 2021). A site's number counts its element's sites in the structure's order.", "Spin–orbit coupling is left out, which can move the gradients at and beside Gd. In our tests it moved some heavy elements' by next to nothing, and Bi's in Bi₂Se₃ by over half.", "The gradient at Gd is less sure than the known error says: in our tests on three metals, Gd's was 0.4 to 1.6 times the measured one.", "The gradients are those of the magnetic state, whose order, uneven filling of the orbitals or slight distortion can give a site a gradient or an asymmetry that the structure's symmetry forbids. Where it makes a site's atoms differ, the largest is given. An NQR line leaves out the hyperfine field of that order, which would split it.", "The remaining notes are on the crystal's structure and ground state.", "The gap in r²SCAN is typically 20 to 30% too narrow, by our tests.", "r²SCAN can choose the wrong magnetic order, or give one to a crystal that really has none."], "caution": "The crystal's structure or ground state is in some doubt; see the notes after the results.", "values": {"sites": {"K1": {"Vzz_1e21_V_per_m2": -3.25, "asymmetry": 0.23, "isotope": "39K", "quadrupole_coupling_size_MHz": 4.74, "highest_NQR_line_MHz": 2.39}, "K2": {"Vzz_1e21_V_per_m2": 5.53, "asymmetry": 0.08, "isotope": "39K", "quadrupole_coupling_size_MHz": 8.07, "highest_NQR_line_MHz": 4.04}, "Gd": {"Vzz_1e21_V_per_m2": 1.46, "asymmetry": 0.73, "isotope": "155Gd", "quadrupole_coupling_size_MHz": 44.9, "highest_NQR_line_MHz": 24.3}, "B": {"Vzz_1e21_V_per_m2": 2.64, "asymmetry": 0.0, "Vzz_axis": "at 89° to its shortest bond (to O)", "isotope": "11B", "quadrupole_coupling_size_MHz": 2.59, "highest_NQR_line_MHz": 1.3}, "O1": {"Vzz_1e21_V_per_m2": -6.26, "asymmetry": 0.63, "isotope": "17O", "quadrupole_coupling_size_MHz": 3.87, "highest_NQR_line_MHz": 1.09}, "O2": {"Vzz_1e21_V_per_m2": -6.46, "asymmetry": 0.61, "isotope": "17O", "quadrupole_coupling_size_MHz": 4.0, "highest_NQR_line_MHz": 1.13}}}, "structure": {"cell": {"a": 6.837, "b": 9.46, "c": 5.574}, "sites": [["K", "2a", 0, 0, 0], ["K", "4g", 0.229, 0.3319, 0], ["Gd", "2d", 0, 0.5, 0.5], ["B", "4g", 0.238, 0.6658, 0], ["O", "4g", 0.3038, 0.804, 0], ["O", "8h", 0.2038, 0.5967, 0.2147]], "relaxed_in": "r²SCAN", "starting_structure": "a guess, made by putting other elements into another crystal's structure, and relaxing or resizing it with learned potentials"}, "ground_state": {"method": "r²SCAN", "program": "dft", "energy_above_hull_meV_per_atom": 0, "magnetic_order": "ferromagnetic", "kind_of_order_is_decided_in_this_method": false}, "notes_on_the_results": {"notes": ["Among the atoms of B, Vzz lies along 2 different directions.", "By Löwdin's projections, B's p orbital along the axis of Vzz holds 0.59 electrons, and the two across it 0.65 each on average. These counts move charge from anions to cations, so they compare only between sites with like neighbours, and to about 0.03 electron. In our tests an imbalance of under 0.2 electron followed the gradient poorly.", "The remaining notes are on the crystal's structure and ground state.", "The magnetic order is undecided, since the lowest states are too close to rank with confidence."]}, "run_times": {"this_property": ["r²SCAN single point with electric field gradients (24 atoms, 120 k-points, spin-polarised): 83 s on 16 vCPUs (Intel Xeon).", "r²SCAN single point (24 atoms, 120 k-points, spin-polarised): 43 s on 16 vCPUs (Intel Xeon).", "Together these used 34 vCPU-minutes."]}}